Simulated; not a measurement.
{"formula": "La2CoSi3", "space_group": "P6/mmm", "property": "surface energy and work function", "of": {"face": "(1 0 -1 0)", "termination": "half a plane of La, with 2 Si at 1.21 Å beneath it as cut"}, "method": {"name": "r²SCAN on a slab", "program": "dft", "known_error": "In our r²SCAN tests on four faces of Fe and Ni, work functions were 0.25 to 1.0 eV too low, and Fe's mean surface energy matched measurement; other magnets' are untested."}, "notes": ["The slab was started in the crystal's magnetic order, and no other was tried at the face.", "The surface stress is rough: in our test on one face of a metal, it went from 0.8 to 1.9 N/m with the mesh and the thickness.", "The moments are sizes, for each element's outermost atoms, however deep those lie. Each is within a sphere whose radius is about 0.4 of its atom's shortest bond, so a change in that bond at the face changes the value by that alone.", "The cut leaves half of one plane on each side, and a face that ends in a whole plane can have very different values.", "The cut breaks 27.9 La–Si (3.20 to 3.27 Å), 5.6 La–Co (3.23 Å) and 5.6 Si–Si (2.41 Å) bonds per nm², for the two new faces together.", "The slab is bare and stoichiometric. A learned potential (PET-OMat) chose its cut and starting positions, from which r²SCAN relaxed it. A reconstruction may have been missed, and no other thickness was tried."], "caution": "Some of these results are doubtful; see the notes after them.", "values": {"surface_energy_J_per_m2": 1.5, "work_function_eV": 2.68, "tensile_surface_stress_averaged_over_directions_N_per_m": 0.3, "outer_atoms_move_out_from_slab_middle_A": {"La": -0.17}, "moment_within_spheres_of_topmost_atoms_μB": {"Co": 1.32}, "their_moment_within_spheres_in_the_crystal_μB": {"Co": 0.95}}, "structure": {"cell": {"a": 8.142, "c": 4.402}, "sites": [["La", "1a", 0, 0, 0], ["La", "3f", 0.5, 0, 0], ["Co", "2d", "1/3", "2/3", 0.5], ["Si", "6m", 0.1712, 0.3424, 0.5]], "relaxed_in": "r²SCAN", "starting_structure": "a guess, made by putting other elements into a structure that a learned potential had relaxed, and scaling its cell", "slab": {"atoms": 48, "thickness_A": 14.1, "surface_cell": {"a": 8.15, "b": 8.8, "gamma": 90.0}}}, "ground_state": {"method": "r²SCAN", "program": "dft", "energy_above_hull_meV_per_atom": 0, "magnetic_order": "antiferromagnetic"}, "notes_on_the_results": {"notes": ["Those differ slightly, which adds to the error of any difference between the runs, and can by itself fail a check.", "The remaining notes are on the crystal's structure and ground state.", "Only some starts reach its moments, and DFT often gives such a metal moments that the real one lacks, so this one's may not be real.", "In its magnetic order, a distortion shifts atoms by up to 0.01 Å, which is averaged out in the structure that is given."]}, "run_times": {"this_property": ["The learned potential PET-OMat, first guess at the structure, which DFT may not use (24 atoms): 23 s on 4 vCPUs (Intel Xeon).", "The learned potential PET-OMat, screening and relaxations of candidate slabs, 4 runs: from 28 s (at most 96 atoms, 1 face) to 91 s (at most 96 atoms, 8 faces) on 16 vCPUs (Intel Xeon), summing to 3.8 min.", "r²SCAN relaxation in a fixed cell, 3 runs (spin-polarised, cell with vacuum): from 2.2 min (48 atoms, 25 k-points, 6 steps) to 9.8 min (96 atoms, 12 k-points, 7 steps) on 16 vCPUs (Intel Xeon), summing to 17 min.", "r²SCAN single point, 8 runs (spin-polarised): from 37 s (24 atoms, 455 k-points) to 15 min (72 atoms, 28 k-points, cell with vacuum) on 16 vCPUs, summing to 39 min.", "r²SCAN relaxation in a fixed cell, with its SCF unconverged (24 atoms, 45 k-points, spin-polarised, cell with vacuum): 8.1 min on 16 vCPUs (Intel Xeon).", "r²SCAN relaxation in a fixed cell (24 atoms, 45 k-points, spin-polarised, cell with vacuum, 5 steps): 29 min on 32 vCPUs (Intel Xeon).", "Together these used 34 vCPU-hours.", "These runs were for 4 cuts of its faces together."]}}